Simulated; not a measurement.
{"formula": "C5H8FNO2", "space_group": "P2_12_12_1", "property": "spin–orbit splittings at the band edges", "method": {"name": "r²SCAN with spin–orbit coupling", "program": "dft", "known_error": "In our tests on 11 semiconductors with no atom heavier than tellurium, r²SCAN's split-off energies were typically 5% under the measured ones (in Carrier and Wei, arXiv:cond-mat/0403409), while its gaps are usually too narrow, and its spin splittings have had only one test against measurement (Sakano et al., arXiv:1205.3005)."}, "notes": ["The bands, and so the gap, were made self-consistent with spin–orbit coupling, with no atom moved.", "The remaining notes are on the crystal's structure and ground state.", "In a crystal of molecules, the gap in r²SCAN+rVV10 was typically 35 to 45% narrower than by G₀W₀ in our tests."], "values": {"r²SCAN_gap_without_the_coupling_eV": 5.65, "r²SCAN_gap_with_the_coupling_eV": 5.65, "valence_top_at": "Γ", "conduction_bottom_at": "Γ", "valence_spin_splitting_meV": 0, "valence_spin_splitting_coefficient_α_eV_Å": "under 0.05", "conduction_spin_splitting_meV": 0, "conduction_spin_splitting_coefficient_α_eV_Å": "under 0.05"}, "structure": {"cell": {"a": 7.422, "b": 8.387, "c": 8.634}, "sites": [["C", "4a", 0.0075, 0.2254, 0.0854], ["C", "4a", 0.0992, 0.754, 0.2664], ["C", "4a", 0.1012, 0.1578, 0.6885], ["C", "4a", 0.1551, 0.3065, 0.6017], ["C", "4a", 0.2056, 0.6134, 0.2024], ["H", "4a", -0.009, 0.1848, 0.7674], ["H", "4a", 0.0032, 0.7964, 0.1799], ["H", "4a", 0.0419, 0.3816, 0.568], ["H", "4a", 0.0676, 0.0587, 0.6124], ["H", "4a", 0.1232, 0.5308, 0.1355], ["H", "4a", 0.1809, 0.989, 0.24], ["H", "4a", 0.226, 0.1019, 0.9008], ["H", "4a", 0.2273, 0.4504, 0.7964], ["O", "4a", -0.009, 0.8326, 0.5141], ["O", "4a", 0.0919, 0.0942, 0.0783], ["N", "4a", 0.2365, 0.8851, 0.2848], ["F", "4a", 0.2414, 0.2594, 0.4612]], "relaxed_in": "r²SCAN+rVV10", "starting_structure": "a measured one from the Crystallography Open Database"}, "ground_state": {"method": "r²SCAN+rVV10", "program": "dft", "energy_above_hull_meV_per_atom": 201, "magnetic_order": "none"}, "notes_on_the_results": {"notes": ["Without the coupling, neither edge is a threefold level that lies clear of the other bands, so no split-off energy is given.", "Spins at the valence edge: the band's two branches lie within 1 meV of each other. Near Γ they have no splitting that is linear in k, or one with a coefficient under 0.05 eV Å.", "Spins at the conduction edge: the band's two branches lie within 1 meV of each other. Near Γ they have no splitting that is linear in k, or one with a coefficient under 0.05 eV Å."]}, "run_times": {"this_property": ["r²SCAN single point, 2 runs (68 atoms): 9 s (3×3×3 k-mesh) and 21 s (72 k-points) on 16 vCPUs (AMD EPYC).", "r²SCAN single point with band energies, 2 runs (68 atoms, 3×3×3 k-mesh): 13 s (bands at 4 k-points) and 30 s (bands at 39 k-points) on 16 vCPUs (AMD EPYC).", "r²SCAN+SOC single point with band energies (68 atoms, 3×3×3 k-mesh, with a search for the band edges over many further k-points): 2.5 min on 16 vCPUs (AMD EPYC).", "Together these used 59 vCPU-minutes."]}}